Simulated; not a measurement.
{"formula": "Sc2BrCl2", "space_group": "C2/m", "property": "electric field gradients and quadrupole couplings", "method": {"name": "r²SCAN+rVV10", "program": "dft", "known_error": "In our tests on 74 crystals, 83 quadrupole couplings of various elements lay typically 10% from the measured ones, and within 25% four times in five, though small ones can be far off."}, "notes": ["The gradients are for atoms at rest. Vzz is the tensor's principal value of largest size. A coupling is the size of eQVzz/h, for the isotope's tabulated quadrupole moment Q (Stone, IAEA, INDC(NDS)-0833, 2021). A site's number counts its element's sites in the structure's order."], "caution": "Some of these results are doubtful; see the notes after them.", "structure": {"cell": {"a": 15.874, "b": 3.559, "c": 9.425, "beta": 109.2}, "sites": [["Sc", "4i", 0.0853, 0, 0.2562], ["Sc", "4i", 0.4164, 0, 0.039], ["Br", "4i", 0.0801, 0, 0.7367], ["Cl", "4i", 0.198, 0, 0.1211], ["Cl", "4i", 0.3537, 0, 0.5512]], "relaxed_in": "r²SCAN+rVV10", "starting_structure": "a calculated one from the Open Quantum Materials Database"}, "values": {"sites": {"Sc1": {"Vzz_1e21_V_per_m2": 4.11, "asymmetry": 0.02, "isotope": "45Sc", "quadrupole_coupling_size_MHz": 21.9, "highest_NQR_line_MHz": 4.69}, "Sc2": {"Vzz_1e21_V_per_m2": -0.61, "asymmetry": 0.89, "isotope": "45Sc", "quadrupole_coupling_size_MHz": 3.22, "highest_NQR_line_MHz": 0.632}, "Br": {"Vzz_1e21_V_per_m2": 6.56, "asymmetry": 0.17, "isotope": "79Br", "quadrupole_coupling_size_MHz": 48.9, "highest_NQR_line_MHz": 24.6}, "Cl1": {"Vzz_1e21_V_per_m2": 2.22, "asymmetry": 0.52, "Vzz_axis": "along a", "isotope": "35Cl", "quadrupole_coupling_size_MHz": 4.38, "highest_NQR_line_MHz": 2.29}, "Cl2": {"Vzz_1e21_V_per_m2": -2.59, "asymmetry": 0.47, "Vzz_axis": "at 86° to its shortest bond (to Sc)", "isotope": "35Cl", "quadrupole_coupling_size_MHz": 5.12, "highest_NQR_line_MHz": 2.65}}}, "ground_state": {"method": "r²SCAN+rVV10", "program": "dft", "energy_above_hull_meV_per_atom": 14, "magnetic_order": "none"}, "notes_on_the_results": {"notes": ["By Löwdin's projections, Cl1's p orbital along the axis of Vzz holds 1.80 electrons, and the two across it 1.83 each on average; Cl2's p orbital along the axis of Vzz holds 1.87 electrons, and the two across it 1.82 each on average. These counts move charge from anions to cations, so they compare only between sites with like neighbours, and to about 0.03 electron. In our tests an imbalance of under 0.2 electron followed the gradient poorly.", "Where the asymmetry is near 1, Vzz's sign and axis say little.", "The remaining notes are on the crystal's structure and ground state.", "The crystal lies 14 meV per atom above another structure of this formula, one from OQMD in space group C2/m too but with its atoms arranged differently.", "At its size, the gap in r²SCAN+rVV10 is typically 20 to 40% too narrow, by our tests, and can be under half the real one."]}, "run_times": {"this_property": ["r²SCAN+rVV10 single point with electric field gradients (10 atoms, 180 k-points): 9 s on 16 vCPUs (Intel Xeon).", "r²SCAN+rVV10 single point (10 atoms, 180 k-points): 15 s on 16 vCPUs (Intel Xeon).", "Together these used 6.4 vCPU-minutes."]}}